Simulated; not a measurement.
{"formula": "LuPtBi", "space_group": "F-43m", "property": "sound speeds, the Debye temperature, and rough estimates of the thermal conductivity", "method": {"name": "Christoffel's equation for sound, starting from the crystal as relaxed in r²SCAN+D3", "program": "dft", "run_in": "r²SCAN+D3", "by_quantity": ["Debye temperature, longitudinal speed of sound, transverse speed of sound: r²SCAN+D3, from the elastic constants"], "in_general": "The elastic constants, from strained cells in the ground state's own method, give the speeds and the Debye temperature. Cahill's model gives the conductivity of a glass, and Slack's formula a rough one for the crystal, with no scattering calculated and the anharmonicity guessed from Poisson's ratio. In our test on 51 measured crystals, with r²SCAN's elastic constants, Slack's was typically off by a factor of 2.6, either way. The ground state's own program gives the stresses. Our own scripts fit the elastic constants to them, and apply the published formulas."}, "values": {"longitudinal_sound_speed_of_a_polycrystal_in_km/s": 3.59, "shear_sound_speed_of_a_polycrystal_in_km/s": 1.9, "Debye_mean_of_the_sound_speeds_in_km/s": 2.13, "highest_sound_speed_in_any_direction_in_km/s": 3.62, "lowest_sound_speed_in_any_direction_in_km/s": 1.84, "acoustic_impedance_of_a_polycrystal_in_MRayl": 48.3, "Debye_temperature_from_the_elastic_constants_in_K": 220, "least_lattice_thermal_conductivity_at_300_K_by_Cahill's_model_in_W/(m_K)": 0.48, "lattice_thermal_conductivity_at_300_K_by_Slack's_formula_in_W/(m_K)": null}, "structure": {"cell": {"a": 6.586}, "sites": [["Lu", "4a", 0, 0, 0], ["Pt", "4c", 0.25, 0.25, 0.25], ["Bi", "4b", 0.5, 0.5, 0.5]], "relaxed_in": "r²SCAN+D3", "starting_structure": "a calculated one from the Materials Project"}, "notes_on_the_results": {"notes": ["Sound, from the elastic constants by the DFT code's r²SCAN+D3: in a polycrystal 3.59 km/s lengthwise and 1.90 in shear, from a bulk modulus of 108 GPa, a shear modulus of 48.8 GPa and a density of 13.46 g/cm³. Its acoustic impedance is 48.3 MRayl.", "The three waves' speeds in km/s are 3.54, 1.95 and 1.95 along a. Over all directions they range from 1.84 to 3.62.", "Debye temperature: 220 K, from a mean speed of 2.13 km/s, which is over the single crystal's directions and weights the slowest waves most.", "Cahill's model gives 0.48 W/(m K) at 300 K for the conductivity that its lattice would have as a glass, which is roughly the least that it could have.", "In r²SCAN+D3 it is a metal, whose electrons carry and scatter heat, so Slack's estimate is left out."]}, "run_times": {"this_calculation": ["r²SCAN+D3 relaxation in a fixed cell for the elastic constants, 2 runs (3 atoms, 16×16×16 k-mesh, 5 steps): 72 s to 4.3 min each on 16 vCPUs."]}}